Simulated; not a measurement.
{"formula": "TaOBr3", "space_group": "C2/m", "property": "phonon spectrum", "method": {"name": "harmonic phonons by finite displacements in r²SCAN+rVV10", "program": "The DFT code for the forces and phonopy 4.13 for the interpolation, with our own scripts for the force constants and sums", "known_error": "In our tests of r²SCAN on insulators without moments, the highest optical frequency at Γ, without any longitudinal shift, was typically 1.3% from the measured one (91 crystals) and the entropy at 298 K 1.2% (62), with nine in ten within about 6 and 4%, but one soft polar mode was 30% too low."}, "notes": ["The force constants are from frozen waves at 6 distinct wavevectors, on a superlattice that is at least 7 Å across.", "The LO–TO splitting is from Born charges and ε∞ found by perturbation theory with r²SCAN.", "The optical frequencies at Γ are without the shift of the longitudinal modes.", "The sums over the modes are given whether or not the crystal survives to each temperature, and leave out anharmonicity and thermal expansion.", "An instability between the calculated wavevectors could be missed, as could a weak one to a uniform strain.", "The Debye temperature is that of a Debye spectrum with the same mean frequency, and can lie far from the usual one, which rests on the sound waves.", "The dispersion's lines are in the reciprocal axes of the conventional cell, and run from Γ up to the wave that doubles the primitive cell. A point with * is interpolated, which is least sure for the lowest branches, and can make a real mode imaginary. At ζ = 0 the longitudinal modes have their shift for that direction. On a superlattice under 10 Å across, a low mode with * can be off by half or more, as one was in our test of HfVGe. Here the interpolation may well make the lowest modes too soft.", "Wavevectors q are in the reciprocal axes of the conventional cell.", "The values leave out spin–orbit coupling.", "The remaining notes are on the crystal's structure and ground state.", "The gap of a halide in r²SCAN+rVV10 is typically 25 to 35% too narrow, by our tests."], "caution": "Some of these results are doubtful; see the notes after them.", "values": {"has_imaginary_modes": false, "highest_frequency_cm-1": 910, "optical_frequencies_at_gamma_cm-1": [34, 36, 58, 59, 63, 72, 73, 75, 79, 85, 88, 89, 94, 130, 152, 175, 182, 242, 249, 255, 261, 266, 274, 296, 315, 448, 448], "highest_longitudinal_frequency_at_gamma_cm-1": 776, "frequencies_at_zone_boundary_cm-1": {"q = (0, 0, 1/2)": [13, 17, 26, 30, 33, 60, 61, 63, 68, 69, 77, 77, 84, 86, 89, 97, 131, 152, 182, 192, 248, 251, 261, 265, 265, 275, 313, 316, 448, 448], "q = (1, 0, 1/2)": [22, 23, 34, 38, 41, 55, 59, 62, 71, 72, 75, 75, 85, 86, 89, 90, 131, 158, 169, 178, 242, 254, 261, 261, 264, 292, 301, 312, 448, 448], "q = (1, 0, 0)": [27, 32, 33, 36, 38, 57, 62, 63, 67, 72, 73, 74, 84, 86, 87, 93, 132, 158, 178, 180, 252, 258, 259, 261, 266, 291, 297, 310, 448, 448], "q = (1/2, 1/2, 0)": [46, 47, 50, 67, 70, 71, 76, 80, 80, 82, 97, 99, 99, 103, 151, 152, 156, 172, 239, 240, 246, 250, 253, 255, 292, 292, 330, 336, 888, 908], "q = (1/2, 1/2, 1/2)": [47, 47, 50, 66, 71, 72, 75, 77, 78, 85, 97, 98, 100, 103, 151, 152, 156, 172, 239, 240, 246, 249, 254, 255, 292, 292, 330, 336, 888, 908]}, "dispersion_cm-1": {"(ζ, 0, 0)": {"ζ = 0": [0, 0, 0, 34, 37, 58, 59, 63, 72, 73, 75, 79, 85, 88, 89, 95, 130, 154, 182, 185, 242, 251, 261, 262, 266, 285, 310, 315, 448, 448], "ζ = 1/2*": [19, 19, 32, 36, 37, 58, 61, 63, 68, 71, 74, 78, 86, 86, 87, 95, 132, 156, 179, 182, 245, 257, 261, 263, 265, 286, 303, 313, 448, 448], "ζ = 1": [27, 32, 33, 36, 38, 57, 62, 63, 67, 72, 73, 74, 84, 86, 87, 93, 132, 158, 178, 180, 252, 258, 259, 261, 266, 291, 297, 310, 448, 448]}, "(0, ζ, 0)": {"ζ = 0": [0, 0, 0, 34, 37, 58, 63, 72, 73, 75, 79, 85, 88, 89, 94, 116, 130, 152, 175, 182, 242, 249, 255, 261, 266, 274, 296, 315, 448, 776], "ζ = 1/2*": [46, 47, 50, 65, 70, 72, 77, 77, 81, 83, 96, 99, 100, 102, 151, 152, 156, 172, 239, 241, 246, 250, 253, 255, 292, 293, 330, 336, 887, 908], "ζ = 1": [27, 32, 33, 36, 38, 57, 62, 63, 67, 72, 73, 74, 84, 86, 87, 93, 132, 158, 178, 180, 252, 258, 259, 261, 266, 291, 297, 310, 448, 448]}, "(0, 0, ζ)": {"ζ = 0": [0, 0, 0, 34, 37, 58, 59, 63, 72, 73, 75, 79, 85, 88, 89, 95, 130, 152, 182, 192, 242, 255, 261, 264, 266, 277, 313, 315, 448, 448], "ζ = 1/4*": [8, 11, 20, 31, 35, 60, 60, 63, 70, 71, 76, 78, 86, 86, 89, 96, 131, 152, 182, 192, 245, 254, 261, 265, 266, 276, 313, 315, 448, 448], "ζ = 1/2": [13, 17, 26, 30, 33, 60, 61, 63, 68, 69, 77, 77, 84, 86, 89, 97, 131, 152, 182, 192, 248, 251, 261, 265, 265, 275, 313, 316, 448, 448]}}, "density_of_states": {"bin_width_cm-1": 50, "percent_of_modes": [11, 35, 6, 12, 10, 15, 6, 0, 0, 1, 0, 0, 0, 0, 1, 1, 1, 2, 0]}, "mean_frequency_cm-1": 187, "mean_frequency_by_element_cm-1": {"Ta": 151, "O": 423, "Br": 121}, "debye_temperature_of_the_mean_frequency_K": 359, "widest_gap_cm-1": 112, "branch_groups": [{"branches": 28, "range_cm-1": [0, 336], "kinetic_energy_percent": {"Br": 64, "Ta": 21, "O": 14}}, {"branches": 2, "range_cm-1": [448, 910], "kinetic_energy_percent": {"O": 98}}], "zero_point_energy_meV_per_atom": 34.8, "vibrational_free_energy_meV_per_atom": {"50 K": 34, "100 K": 28, "200 K": 5, "298 K": -29, "600 K": -174, "1000 K": -424}, "vibrational_entropy_J_per_K_mol_atoms": {"50 K": 6.7, "100 K": 15.5, "200 K": 28.4, "298 K": 37.2, "600 K": 53.7, "1000 K": 66.2}, "isochoric_heat_capacity_J_per_K_mol_atoms": {"50 K": 9.6, "100 K": 15.9, "200 K": 20.9, "298 K": 22.7, "600 K": 24.2, "1000 K": 24.7}, "isochoric_specific_heat_at_298_K_J_per_g_K": 0.26, "mean_on_site_force_constant_N_per_m": {"Ta": 355, "O": 221, "Br": 93}, "rms_displacement_along_one_axis_at_298_K_Å": null, "rms_displacement_along_one_axis_at_0_K_Å": null, "rms_displacement_by_axis_at_298_K_Å": null}, "structure": {"cell": {"a": 13.383, "b": 3.809, "c": 11.617, "beta": 119.37}, "sites": [["Ta", "4i", 0.1233, 0, 0.1949], ["O", "4i", 0.3892, 0, 0.8243], ["Br", "4i", 0.1074, 0, 0.9539], ["Br", "4i", 0.1062, 0, 0.3937], ["Br", "4i", 0.3308, 0, 0.2929]], "relaxed_in": "r²SCAN+rVV10", "starting_structure": "a calculated one from the Open Quantum Materials Database"}, "ground_state": {"method": "r²SCAN+rVV10", "program": "dft", "energy_above_hull_meV_per_atom": 0, "magnetic_order": "none"}, "notes_on_the_results": {"notes": ["No mode is imaginary at the wavevectors that were calculated. Between them the interpolation dips to 15i cm⁻¹ in a few modes, which is probably its own error. Calculated directly at q = (2/5, 0, −2/5), where it gave 12i, the lowest mode is 16 cm⁻¹.", "The zone's boundary is listed only where a wave doubles the cell. The softest mode there has 51% of its kinetic energy on Br and 45% on Ta, and moves the atoms mostly along a.", "The displacements are unsettled and may be far off, and the sums at 50 to 200 K are less sure than the rest, since they rest on the longest waves, which the interpolation makes too soft."]}, "run_times": {"this_property": ["r²SCAN+rVV10 single point, 21 runs (10 atoms, 64 k-points): 24 to 46 s each on 4 vCPUs (Intel Xeon), summing to 11 min.", "r²SCAN+rVV10 single point, 73 runs: from 7 s (20 atoms, 32 k-points) to 1.7 min (50 atoms, 40 k-points) on 16 vCPUs, summing to 21 min.", "r²SCAN DFPT permittivity and Born charges with their ground state (10 atoms, 81 k-points, further k-points of its own for the field's response): 15 s on 16 vCPUs (AMD EPYC).", "phonopy, phonon spectrum and thermal properties from given force constants (10 atoms): 3 s on 4 vCPUs (Intel Xeon).", "phonopy, phonon density of states from given force constants (10 atoms): 2 s on 4 vCPUs (Intel Xeon).", "phonopy, phonon dispersion from given force constants (10 atoms): 1 s on 4 vCPUs (Intel Xeon).", "Together these used 6.3 vCPU-hours."]}}